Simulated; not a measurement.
{"formula": "Tm2Ti2O7", "space_group": "Fd-3m", "property": "point defect", "of": {"defect": "Tm vacancy"}, "method": {"name": "HSE06 supercell at one k-point, with the atoms held where r²SCAN left them after a search in PBEsol, and corrected for its size", "program": "VASP 6.6.1, with our DFT code for the band gap and the permittivities, and pydefect 0.10.1 for the correction"}, "notes": ["Charges from +3 to −3 were calculated, in a supercell of 88 atoms whose images lie 10.0 Å apart. There, at one mean-value k-point, away from Γ, VASP relaxed 45 defect structures with PBEsol, and then, with r²SCAN, the best at each charge that the defect held. A relaxation stops, often at its first step in the second functional, once it is predicted to gain under 4 meV more in the first or 8 meV in the second, and that gain is counted. One that runs out of steps may have up to 50 meV left. The size correction (after Kumagai and Oba) uses a static permittivity of over 200.", "At a charge of −1 or above, the vacancy's holes can bond the anions around it in many ways. So further starting structures brought those anions together, or moved one towards the empty site. The most promising new structures, if any, were also relaxed in r²SCAN, and count where it finds them clearly lower. A still lower one isn't ruled out.", "Only the nearest neighbours are listed, so longer bonds may be left out.", "In such a compound of Ti, HSE06's gap may be too wide as well as too narrow, and the levels' depths err with it.", "The remaining notes are on the crystal's structure and ground state.", "A real form can lie above another if it is made at high pressure or temperature. DFT can also misrank two forms, as r²SCAN puts rutile above anatase, and hcp Co above bcc.", "Tm is calculated as trivalent, with its 4f electrons held in the core, so their moment and levels are left out. Its PAW file is pslibrary's, regenerated with an added f projector that was set by agreement with VASP.", "Tm's empty 4f level may really lie below the conduction band, and narrow the gap.", "The gap in r²SCAN is usually too narrow, unless a real 4f level lies inside it."], "caution": "Some of these results are doubtful; see the notes after them.", "values": {"host_band_gap_eV": 4.41, "stable_charges": [3, 2, 0, -3], "further_charges_may_be_stable": true, "transition_levels": [{"charges": "+3/+2", "above_valence_band_eV": null, "below_conduction_band_eV": null}, {"charges": "+2/0", "above_valence_band_eV": 1.07, "below_conduction_band_eV": 3.34}, {"charges": "0/-3", "above_valence_band_eV": 1.1, "below_conduction_band_eV": 3.31}]}, "structure": {"origin_choice": 2, "cell": {"a": 9.996}, "sites": [["Tm", "16c", 0, 0, 0], ["Ti", "16d", 0.5, 0.5, 0.5], ["O", "8a", 0.125, 0.125, 0.125], ["O", "48f", 0.4176, 0.125, 0.125]], "relaxed_in": "r²SCAN", "starting_structure": "a calculated one from the Materials Project"}, "ground_state": {"method": "r²SCAN", "program": "our DFT code", "energy_above_hull_meV_per_atom": 16, "magnetic_order_without_4f_moments": "none"}, "notes_on_the_results": {"notes": ["VASP then ran HSE06 on seven of the defect's structures and on the perfect cell, with the atoms held. Those are the states that were stable in r²SCAN or might become so, and the hybrid hasn't tested any other charge. The valence-band top is the perfect cell's highest level, moved by r²SCAN's step from its k-point to the true top, and the gap of 4.4 eV is HSE06's by our DFT code. The 4f electrons of Tm are held in the core, so any band edge, level or trapping that they would bring is left out.", "A hybrid can put a charge's structures and spins in another order than r²SCAN does, and tends to favour bonds between anions. So any other one that r²SCAN had relaxed was to be repeated too, if by r²SCAN's differences of energy it would come within 0.2 eV of being stable in HSE06, or within 0.8 eV where it has more such bonds than r²SCAN's choice. That added two runs, at a charge of +2 and +1, but none of them changes the stable states.", "As the Fermi level rises through the gap, the defect's charge goes from +3 to +2, then 0, then −3. (+2/0) lies 1.07 eV above the valence-band top and 3.34 eV below the conduction-band bottom. It takes more than one electron at once (negative U), and there the charge +1 lies 0.13 eV higher. (0/−3) lies 1.10 eV above the valence-band top and 3.31 eV below the conduction-band bottom. It takes more than one electron at once (negative U), and there the charge −1 lies 0.18 eV higher and −2 lies 0.65 eV higher.", "At a charge of −3, its 8 nearest O (at first 2.16 to 2.43 Å away) move about 0.2 Å outwards. At a charge of 0, with one unpaired electron and 89% of the atoms' spin on two O, one O atom nearby moves 1.4 Å, and then has 1 O at 1.34 Å. At a charge of +2, with one unpaired electron and 89% of the atoms' spin on two O, one O atom nearby moves 2.8 Å, into the empty site, and then has 1 O at 1.52 Å, while 2 other O atoms move 1.4 to 1.8 Å, and 4 atoms have between them formed 2 O–O bonds of 1.33 to 1.52 Å. At a charge of +3, one O atom nearby moves 2.4 Å, into the empty site, and then has 2 O at 1.37 to 1.49 Å, while 2 other O atoms move 1.5 to 1.8 Å towards the site, and 4 atoms have between them formed 3 O–O bonds of 1.37 to 1.49 Å.", "At a charge of +1, HSE06 leaves a force of 1.4 eV/Å, net of any in the perfect cell, on an atom of a localised state that misses being stable by 0.13 eV, so that state might gain up to some tenths of an eV by relaxing.", "The study in r²SCAN has these doubts, which the hybrid hasn't tested. With the Fermi level at the valence-band top, Ti on Tm's site and a distant vacancy of Ti together may cost less, so there this vacancy may turn into such a pair.", "At one or more charges, the potentials at the distant atoms, on which the correction for the supercell's size is aligned, disagree among themselves. So that correction is unusually uncertain there, and the values that it's likeliest to spoil aren't given.", "The remaining notes are on the crystal's structure and ground state.", "The crystal lies 16 meV per atom above another structure of this formula, one from the Materials Project in space group P2_1."], "on_the_method": {"known_error": "This sort of defect wasn't checked systematically, but donors' levels deeper than 0.1 eV were 0.3 eV from measured ones on average, and anion vacancies' 0.5 eV."}}, "run_times": {"this_property": ["Our DFT code, r²SCAN single point (22 atoms, 4×4×4 k-mesh): 8 s on 4 vCPUs (AMD EPYC).", "Our DFT code, HSE06 single point with band energies (22 atoms, 3×3×3 k-mesh, bands at 1 k-point): 32 s on 16 vCPUs (AMD EPYC).", "Our DFT code, r²SCAN single point with band energies (22 atoms, 4×4×4 k-mesh, bands at 4 k-points): 5 s on 4 vCPUs (AMD EPYC).", "Our DFT code, r²SCAN DFPT Γ-point phonons, permittivity and Born charges with their ground state (22 atoms, 4×4×4 k-mesh, 6×6×6 k-mesh for the field's response in a reduced basis): 6.0 min on 16 vCPUs (AMD EPYC).", "pydefect, finite-size charge corrections, 66 runs: 2 to 7 s each on 4 vCPUs, summing to 2.9 min.", "Its runs, timed or not, include those on the perfect crystal, and the semilocal search for the defect's structures."]}}